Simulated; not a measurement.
{"formula": "CaMgGa6", "space_group": "Pmm2", "property": "relaxed structure and formation energy", "method": {"name": "r²SCAN", "program": "dft", "known_error": "On alloys and other crystals with few anions or none in our tests, it missed measured formation enthalpies by 0.05 eV per atom and volumes by 1.5% on average. Its competing phases and elements may have used any of our builds. Put on one zero, their energies agreed within 0.13 meV per atom in nine of ten, but about one magnetic run in fifty ended in another state."}, "notes": ["The hull is built from a list of measured and predicted phases of these elements, in the same method. Most of those were relaxed by a learned potential and then loosely by DFT, which in a few left the potential's cell as it was.", "The states at the Fermi level are averaged over about 0.1 eV.", "A label such as Ga1 counts that element's sites, in the structure's order.", "The formation energy is relative to fcc Ca, hcp Mg and α-Ga.", "Our list of phases has no other structure of this formula, so none was compared."], "caution": "Some of these results are doubtful; see the notes after them.", "structure": {"cell": {"a": 4.068, "b": 5.826, "c": 6.663}, "sites": [["Ca", "1a", 0, 0, 0], ["Mg", "1d", 0.5, 0.5, 0.1223], ["Ga", "1b", 0, 0.5, 0.8042], ["Ga", "1c", 0.5, 0, 0.3371], ["Ga", "2g", 0, 0.2792, 0.4236], ["Ga", "2h", 0.5, 0.2259, 0.7059]], "relaxed_in": "r²SCAN", "before_relaxation": {"source": "a calculated one from the Alexandria database", "space_group": "Pmm2", "cell": {"a": 4.851, "b": 6.398, "c": 5.229}, "sites": [["Ca", "1a", 0, 0, 0], ["Mg", "1d", 0.5, 0.5, 0.2932], ["Ga", "1b", 0, 0.5, 0.9763], ["Ga", "1c", 0.5, 0, 0.4146], ["Ga", "2g", 0, 0.2824, 0.496], ["Ga", "2h", 0.5, 0.2914, 0.8012]]}}, "values": {"formation_energy_eV_per_atom": -0.203, "energy_above_hull_meV_per_atom": 116, "cohesive_energy_eV_per_atom": 2.81, "band_gap_eV": 0.0, "states_at_fermi_level_per_eV_per_atom": 0.31, "unenhanced_sommerfeld_coefficient_mJ_per_K2_per_mol_of_atoms": 0.74, "density_g_per_cm3": 5.08, "volume_Å3_per_atom": 19.74, "magnetic_order": "none", "dimensions_of_bonding": 3, "is_polar": true, "nearest_neighbours_Å": {"Ga–Ga": 2.57, "Mg–Ga": 2.94, "Ca–Ga": 3.03}, "neighbours": {"Ca": "10 Ga at 3.03 to 3.26 Å and 4 Mg at 3.65 Å", "Mg": "10 Ga at 2.94 to 3.25 Å and 4 Ca at 3.65 Å", "Ga1": "6 Ga (4 at 2.67 and 2 at 2.84 Å), 2 Mg at 2.94 Å and 2 Ca at 3.19 Å", "Ga2": "6 Ga (4 at 2.67 and 2 at 2.79 Å), 2 Ca at 3.03 Å and 2 Mg at 3.25 Å", "Ga3": "7 Ga (6 at 2.57 to 2.84 and 1 at 3.25 Å), 2 Mg at 3.13 Å and 1 Ca at 3.26 Å", "Ga4": "7 Ga (6 at 2.63 to 2.79 and 1 at 3.19 Å), 2 Ca at 3.12 Å and 1 Mg at 3.20 Å"}, "lowest_mixture_of_other_formulas": [{"formula": "CaGa4", "space_group": "I4/mmm", "share_of_atoms": 0.625, "formation_energy_eV_per_atom": -0.422, "structure_is_from": "the Materials Project"}, {"formula": "MgGa2", "space_group": "P6_3/mmc", "share_of_atoms": 0.375, "formation_energy_eV_per_atom": -0.149, "structure_is_from": "the Materials Project"}], "energy_above_that_mixture_meV_per_atom": 116}, "notes_on_the_results": {"notes": ["DFT reaches this structure both by itself and after a learned potential has taken the relaxation's first steps. No distortion of lower symmetry was looked for, except any that an order of spins or orbitals brings, so the crystal may be unstable against one.", "The crystal's relaxation moved far from the starting structure.", "No moments survive from a start with parallel spins."]}, "run_times": {"relaxation_and_ground_state": ["The learned potential PET-MAD, first guess at the structure, which DFT may not use (8 atoms): 12 s on 4 vCPUs (AMD EPYC).", "r²SCAN single point, 5 runs (8 atoms): from 12 s (60 k-points, spin-polarised) to 21 s (210 k-points, spin-polarised, light settings) on 4 vCPUs (Intel Xeon), summing to 79 s.", "r²SCAN relaxation, 4 runs (8 atoms): from 7 s (240 k-points, 6 steps) to 28 s (240 k-points, 14 steps) on 16 vCPUs, summing to 64 s.", "r²SCAN relaxation, 2 runs (8 atoms, 96 k-points): 10 s (2 steps) and 13 s (6 steps) on 4 vCPUs.", "r²SCAN single point with band energies (8 atoms, 280 k-points, bands at 246 k-points): 8 s on 16 vCPUs (AMD EPYC).", "Together these used 27 vCPU-minutes."]}}